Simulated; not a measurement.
{"formula": "K2MoCl6", "space_group": "C2/m", "property": "dielectric response", "method": {"name": "r²SCAN+U+rVV10 (U = 2.7 eV on Mo) finite displacements for the vibrations and the Born charges, by forces and Berry phases, and HSE06 perturbation theory for the electronic permittivity, at 0 K, in its magnetic order and averaged over that order's domains", "program": "dft", "known_error": "In our tests of this method on magnetic insulators in which HSE06 gave a value, most of them with a U, the electronic permittivity was typically 5% from the measured one (12 crystals, whose mean errors reached 10%), and the static one typically 7% (15, many measured at room temperature, whose mean errors reached 21%), but no tested crystal had a moment on a 4d or 5d metal."}, "notes": ["Perturbation theory here doesn't take r²SCAN with spin, so the electronic permittivity is HSE06's, on the same structure.", "The indices and the reflectance, at normal incidence, hold well below the gap and above the vibrations, and the polarisability is by Clausius and Mossotti's relation. A single permittivity is a mean over directions, and the single index and the reflectance follow from the mean electronic permittivity. The principal indices are listed lowest first, and the birefringence is their spread.", "Tensors have x along a and y in the plane of a and b, and a Born tensor is that of the atom at its site's listed position, with a row for each direction of the field. An element's sites are numbered in the structure's order.", "The listed frequencies are harmonic, at Γ and transverse, with each degenerate set given once, and a negative one is imaginary. Stability away from Γ wasn't calculated.", "The remaining notes are on the crystal's structure and ground state.", "A real form can lie above another if it is made at high pressure or temperature. DFT can also misrank two forms, as r²SCAN puts rutile above anatase, and hcp Co above bcc.", "r²SCAN+U+rVV10 can choose the wrong magnetic order, or give one to a crystal that really has none.", "With a U, an order of the d orbitals can distort a crystal far more than it really does."], "caution": "Some of these results are doubtful; see the notes after them.", "structure": {"cell": {"a": 11.759, "b": 6.939, "c": 7.168, "beta": 126.97}, "sites": [["K", "4i", 0.2475, 0, 0.7406], ["Mo", "2a", 0, 0, 0], ["Cl", "4i", 0.2496, 0, 0.2985], ["Cl", "8j", 0.0284, 0.2428, 0.7917]], "relaxed_in": "r²SCAN+U+rVV10 (U = 2.7 eV on Mo)", "starting_structure": "a measured one from the Crystallography Open Database"}, "values": {"static_permittivity": 6.72, "electronic_permittivity": 3.19, "ionic_permittivity": 3.53, "refractive_index": 1.79, "principal_refractive_indices": [1.77, 1.781, 1.809], "birefringence": 0.039, "reflectance_below_the_gap": 0.08, "electronic_polarisability_Å3_per_formula_unit": 23.6, "static_permittivity_tensor": [[6.55, 0, 0.64], [0, 7.13, 0], [0.64, 0, 6.49]], "electronic_permittivity_tensor": [[3.22, 0, 0.07], [0, 3.17, 0], [0.07, 0, 3.19]], "born_charges_e": [{"site": "K", "mean": 1.23, "tensor": [[1.2, 0, 0.02], [0, 1.24, 0], [-0.05, 0, 1.24]]}, {"site": "Mo", "mean": 3.85, "tensor": [[4.02, 0, 0.23], [0, 3.57, 0], [0.2, 0, 3.96]]}, {"site": "Cl1", "mean": -1.08, "tensor": [[-1.24, 0, -0.68], [0, -0.53, 0], [-0.56, 0, -1.47]]}, {"site": "Cl2", "mean": -1.04, "tensor": [[-0.99, -0.46, 0.27], [-0.46, -1.25, 0.42], [0.26, 0.43, -0.88]]}], "infrared_active_frequencies_cm-1": [77, 80, 98, 112, 116, 124, 167, 175, 180, 323, 323, 333], "permittivity_that_each_adds": [1.0, 0.85, 0.32, 0.01, 0.29, 0.03, 0.18, 0.06, 0.13, 0.22, 0.21, 0.24], "other_optical_frequencies_cm-1": [-12, 41, 56, 76, 83, 95, 163, 165, 176, 180, 261, 339], "highest_polar_longitudinal_frequency_cm-1": 370}, "ground_state": {"method": "r²SCAN+U+rVV10", "program": "dft", "energy_above_hull_meV_per_atom": 8, "magnetic_order": "antiferromagnetic"}, "notes_on_the_results": {"notes": ["Of the 3.53 that the ions add to the mean permittivity, 1.00 comes from the vibration at 77 cm⁻¹ (kinetic energy 75% K and 17% Cl), 0.85 from that at 80 cm⁻¹ (79% K and 12% Cl) and 0.32 from that at 98 cm⁻¹ (65% K, 22% Cl and 13% Mo).", "The lowest optical vibration's kinetic energy is 97% Cl, and the highest one's 100% Cl.", "The lowest frequency is too near zero to tell whether the crystal would distort, since for such a vibration a real one under 21 cm⁻¹ can't be told from an imaginary one.", "By site, the lowest vibration's kinetic energy is 50% Cl1 and 47% Cl2.", "Where the gap without exact exchange is narrow or closed, as it is here, HSE06's electronic permittivity can be far off.", "The structure's symmetry forbids piezoelectricity.", "For comparison, the crystal was relaxed again and calculated wholly in PBEsol, with a U of 4.38 eV on Mo, without dispersion forces. Its volume there is 2.0% larger, and its space group is I4/m. Its gap on the k-mesh is then 1.31 eV. That gives a mean electronic permittivity of 3.39 and a static one of 7.62, with the lowest vibration at 51 cm⁻¹. That relaxation, and any run in PBEsol with phonons or Berry phases, count in this record's times, but not in its values.", "The remaining notes are on the crystal's structure and ground state.", "The crystal's relaxation began in space group Fm-3m with 9 atoms in the primitive cell, and didn't keep that symmetry.", "The crystal lies 8 meV per atom above another structure of this formula, one from our own calculations in space group I4/m.", "The gap in r²SCAN+U+rVV10 may be too narrow, but a U on Mo or W can also open a gap in a crystal that is really a metal."]}, "run_times": {"this_property": ["r²SCAN+U+rVV10 finite-difference Γ-point phonons with their ground state (18 atoms, 60 k-points, spin-polarised): 4.9 h on 16 vCPUs (AMD EPYC).", "r²SCAN+U+rVV10 single point with Berry-phase polarisation, 28 runs (18 atoms, 144 k-points, spin-polarised): 25 s to 2.2 min each on 16 vCPUs (AMD EPYC), summing to 43 min.", "HSE06 single point (18 atoms, 24 k-points, spin-polarised): 39 min on 16 vCPUs (AMD EPYC).", "HSE06 DFPT permittivity and Born charges with their ground state (18 atoms, 24 k-points, further k-points of its own for the field's response, spin-polarised): 9.5 min on 32 vCPUs (AMD EPYC).", "PBEsol+U single point, 4 runs (18 atoms, spin-polarised): from 7 s (12 k-points, light settings) to 19 s (24 k-points) on 4 vCPUs (AMD EPYC), summing to 55 s.", "PBEsol+U search for the lowest filling of the orbitals, 2 runs (18 atoms, spin-polarised, light settings): 14 s (9 k-points) and 85 s (8 k-points) on 4 vCPUs (AMD EPYC).", "PBEsol+U relaxation, 3 runs (18 atoms, spin-polarised): from 15 s (24 k-points, 3 steps) to 26 s (90 k-points, 2 steps) on 16 vCPUs (AMD EPYC), summing to 67 s.", "PBEsol+U single point with band energies, 2 runs (18 atoms, 90 k-points, spin-polarised): 27 s (bands at 45 k-points) and 35 s (bands at 89 k-points) on 16 vCPUs (AMD EPYC).", "PBEsol+U DFPT Γ-point phonons, permittivity and Born charges with their ground state (18 atoms, 60 k-points, further k-points of its own for the field's response, spin-polarised): 3.0 min on 16 vCPUs (AMD EPYC).", "Together these used 107 vCPU-hours."]}}